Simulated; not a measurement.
{"title": "Dissociative adsorption, on bare anatase TiO₂(101): HfCl₄ dissociates at its bond to Cl", "sort": "dissociative adsorption", "process": "Steps of this sort occur in chemical vapour and atomic layer deposition. These molecules and this surface are one of many combinations that were calculated for comparison, and need not be a working process.", "equation": "HfCl₄ → HfCl₃* + Cl*", "notation": "A star marks what is bound to the surface.", "surface": "bare anatase TiO₂(101)", "molecules": ["HfCl₄, hafnium tetrachloride"], "series": [{"series": "on several surfaces: HfCl₄ dissociates at its bond to Cl", "what_changes": "the surface", "here": "bare anatase TiO₂(101)"}, {"series": "on bare anatase TiO₂(101): MCl₄ dissociates at its bond to Cl", "what_changes": "the central atom M", "here": "Hf"}, {"series": "on bare anatase TiO₂(101): HfL₄ dissociates at its bond to L", "what_changes": "the ligand L", "here": "Cl"}, {"series": "on bare anatase TiO₂(101): HfCl₄ loses one Cl after another, the first as it arrives from the gas", "what_changes": "the number of ligands already lost", "here": 0}], "method": {"slab": "The slab was cut from the bulk crystal, with 4 corrugated layers, of which the lowest is held. Its back is bare and relaxed. The cell has r²SCAN+rVV10's own lattice constants. For this record DFT relaxed all but the 36 held atoms of the slab's 144 (Ti₄₈O₉₆), in a periodic cell of 11.33 by 10.25 Å at 90° (1.16 nm²) that is 30 Å high.", "dft": "Plane-wave PAW DFT in our DFT code, with a cutoff of 540 eV (around which the plane waves fade out), the Γ point alone, Gaussian smearing of 0.01 eV and a dipole correction. Each gas is one molecule in a box, at the same cutoff. Structures were converged on r²SCAN+rVV10's own forces, to 0.03 eV/Å unless a doubt says otherwise, by our optimiser, in which a learned potential only chooses the next point. Each energy is then a single point with a search for lower electronic states, magnetic ones included. The values in HSE06-D3(BJ), rev-vdW-DF2, RPBE and ωB97M-V are such single points on r²SCAN+rVV10's structures, and not those methods' own minima or saddles. RPBE has no dispersion term, so can put a state that dispersion binds, as it does a large adsorbed molecule, far too high.", "search": "Paths were searched with the potential PET-MAD (PET-MAD-S 1.6, learned from r²SCAN without spin), with D3(BJ) added. From 10 choices of reacting atoms it relaxed 207 poses with the bonds half made, tried to climb from 25 of them to saddles, and drove the bonds from 20 other starts, and found 18 paths, repeats included. The choices were of these sorts: with the molecule's Hf brought to an O atom bonded to two Ti, and its Cl to a Ti atom bonded to five O, across the bond between those; with the molecule's Hf brought to an O atom bonded to two Ti, and its Cl to a Ti atom bonded to five O; with the molecule's Hf brought to an O atom bonded to three Ti, and its Cl to a Ti atom bonded to five O, across the bond between those; with the molecule's Hf brought to an O atom bonded to three Ti, and its Cl to a Ti atom bonded to five O. A second learned potential made 136 further searches for saddles and relaxed 200 poses of the adsorbed gas. 3 of the lowest paths were then tried in DFT. The record gives one that runs downhill from the gas if there is one, and otherwise the lowest, preferring those without side reactions. Each saddle has a negative curvature in DFT, and was followed down on both sides. A lower path, or another reaction altogether, may exist. Any barrier between the gas and the path's start wasn't searched for in DFT.", "zero_point_terms": "They are harmonic, from the vibrations of 12 atoms at and around the reacting bonds, with all the others held. Each is for r²SCAN+rVV10's own states, and needn't suit a method whose value is between others.", "warnings": "The optimiser's points go through the program's interface for dynamics, which can warn of a trajectory's energy whenever the search jumps to an unrelated structure. A real change of electronic state at a given structure shows against its single point, and is then listed as a doubt."}, "known_errors": ["This sort of step missed our check against measurements. Against 2 measured activation energies of water's and methanol's sticking on Si(001), with zero-point terms added, r²SCAN+rVV10 was off by 0.45 eV on average (123% of their mean size), and too low in each. On the same structures the error was 0.27 eV (74%) in HSE06-D3(BJ), 0.33 eV (92%) in rev-vdW-DF2, 0.15 eV (40%) in RPBE. An apparent activation energy of sticking is only a rough measure of the saddle's energy from the gas. No precursor was checked.", "In 97 random steps of this kind, searched with one potential, a second search with twice the tries found a path more than 0.1 eV lower, or one with no barrier, in 16, where barriers averaged 0.9 eV. Three slower ones hadn't ended, and neither search can find a mechanism that wasn't among its routes.", "On our structures, mostly of non-metals, VASP's single points repeated 133 of r²SCAN+rVV10's barriers to 0.008 eV on average (1% of their mean size), and 159 reaction energies to 0.012 eV (1%). A finer k-mesh moved such values by under 0.01 eV on average (under 1%), and by 0.17 eV at most.", "Energies are electronic ones, extrapolated to no smearing, with no zero-point, thermal or entropy terms and no spin–orbit coupling. They hold for this slab and coverage, and the slab's size wasn't varied for this case."], "doubts": ["Some of these results are doubtful; see the notes after them."], "reacting_bonds": {"site_and_mechanism": "with the molecule's Hf brought to an O atom bonded to two Ti, and its Cl to a Ti atom bonded to five O, across the bond between those", "bonds_to_form": ["Hf145–O139", "Cl146–Ti133"], "bonds_to_break": ["Hf145–Cl146"], "bonds_free_to_break_or_stay": ["O139–Ti133"]}, "outcome": "One saddle was found on the path.", "values": [{"quantity": "barrier", "definition": "The energy of the saddle less that of the adsorbed complex. The path itself starts 0.60 eV above the latter, and no barrier between those two was calculated.", "eV": {"r²SCAN+rVV10": 1.01, "HSE06-D3(BJ)": 1.03, "rev-vdW-DF2": 0.84, "RPBE": 0.37, "ωB97M-V": 1.04}, "agreement": "The slab's 4 methods with dispersion span 0.20 eV, or 20% of r²SCAN+rVV10's value.", "zero_point_term_to_add_eV": {"r²SCAN+rVV10": -0.02}}, {"quantity": "saddle's energy from the gas", "definition": "The energy of the saddle less that of the reactants apart. It's negative where the saddle lies below the gas's level.", "eV": {"r²SCAN+rVV10": -1.63, "HSE06-D3(BJ)": -1.87, "rev-vdW-DF2": -1.25, "RPBE": 0.18, "ωB97M-V": -1.68}, "agreement": "The slab's 4 methods with dispersion agree on the sign, and span 0.62 eV, or 38% of r²SCAN+rVV10's value. RPBE, without dispersion, has the opposite sign to r²SCAN+rVV10.", "zero_point_term_to_add_eV": {"r²SCAN+rVV10": 0.01}}, {"quantity": "reverse barrier", "definition": "The energy of the saddle less that of the path's end.", "eV": {"r²SCAN+rVV10": 0.29, "HSE06-D3(BJ)": 0.26, "rev-vdW-DF2": 0.28, "RPBE": 0.21, "ωB97M-V": 0.25}, "agreement": "The slab's 4 methods with dispersion span 0.04 eV, or 14% of r²SCAN+rVV10's value.", "zero_point_term_to_add_eV": {"r²SCAN+rVV10": -0.01}}, {"quantity": "adsorption energy", "definition": "The energy of the adsorbed complex less that of the reactants apart. It's negative where the gas binds, before it reacts. Only places near the reacting sites were searched.", "eV": {"r²SCAN+rVV10": -2.64, "HSE06-D3(BJ)": -2.9, "rev-vdW-DF2": -2.09, "RPBE": -0.19, "ωB97M-V": -2.72}, "agreement": "The slab's 4 methods with dispersion agree on the sign, and span 0.81 eV, or 31% of r²SCAN+rVV10's value. RPBE, without dispersion, has the same sign as r²SCAN+rVV10.", "zero_point_term_to_add_eV": {"r²SCAN+rVV10": 0.03}}, {"quantity": "reaction energy", "definition": "The energy of the path's end less that of the reactants apart. It's negative where the step releases energy. The product is the minimum in which this path ends, and may not be the lowest.", "eV": {"r²SCAN+rVV10": -1.92, "HSE06-D3(BJ)": -2.13, "rev-vdW-DF2": -1.54, "RPBE": -0.03, "ωB97M-V": -1.93}, "agreement": "The slab's 4 methods with dispersion agree on the sign, and span 0.59 eV, or 31% of r²SCAN+rVV10's value.", "zero_point_term_to_add_eV": {"r²SCAN+rVV10": 0.02}}, {"quantity": "reaction energy to the lowest product found", "definition": "The same equation's energy, to the lowest product of a separate search over sites and conformers, which a learned potential proposed and DFT relaxed. No path to that product was calculated. This case's series take this value. Its route or site, before it relaxed: with the molecule's Hf brought to an O atom bonded to two Ti, and its Cl to a Ti atom bonded to five O. In it Ti135 is bonded to O141, O131, O129, O122, O111 and Cl147; O139 is bonded to Ti133, Hf145 and Ti115; Hf145 is bonded to O139, O142, O127, Cl146, Cl149 and Cl148; Cl147 is bonded to Ti135. It's the lower of the two in r²SCAN+rVV10, but in RPBE the product of the plain reaction energy lies lower.", "eV": {"r²SCAN+rVV10": -2.17, "HSE06-D3(BJ)": -2.39, "rev-vdW-DF2": -1.69, "RPBE": 0.04, "ωB97M-V": -2.22}, "agreement": "The slab's 4 methods with dispersion agree on the sign, and span 0.70 eV, or 32% of r²SCAN+rVV10's value. RPBE, without dispersion, has the opposite sign to r²SCAN+rVV10."}], "rate_constants": {"about": "log₁₀ of rates in s⁻¹ over one saddle at one site, by harmonic transition-state theory. Each takes its method's energies, and r²SCAN+rVV10's quantum vibrations of the atoms that the zero-point terms cover, with those under 50 cm⁻¹ raised to that. The spread is that of the methods with dispersion. It isn't the whole error, since tunnelling, other paths, anharmonic motion and the other atoms' entropy are left out. None is given where a barrier is too low for the theory, or from a molecule that the method binds by under 3kT. They haven't been checked against measurements, and aren't rates of growth or etching.", "tables": [{"of": "From the adsorbed complex over the saddle. The molecule can desorb instead, so this doesn't rank gases by how readily they react.", "rates": [{"celsius": 100, "log10_per_second": {"r²SCAN+rVV10": 0.1, "HSE06-D3(BJ)": -0.2, "rev-vdW-DF2": 2.4, "RPBE": 8.7, "ωB97M-V": -0.3}, "spread_in_decades": 2.7}, {"celsius": 200, "log10_per_second": {"r²SCAN+rVV10": 3.0, "HSE06-D3(BJ)": 2.7, "rev-vdW-DF2": 4.8, "RPBE": 9.7, "ωB97M-V": 2.7}, "spread_in_decades": 2.1}, {"celsius": 300, "log10_per_second": {"r²SCAN+rVV10": 4.8, "HSE06-D3(BJ)": 4.6, "rev-vdW-DF2": 6.3, "RPBE": 10.4, "ωB97M-V": 4.6}, "spread_in_decades": 1.7}, {"celsius": 400, "log10_per_second": {"r²SCAN+rVV10": 6.2, "HSE06-D3(BJ)": 6.0, "rev-vdW-DF2": 7.4, "RPBE": null, "ωB97M-V": 5.9}, "spread_in_decades": 1.5}]}, {"of": "Backwards from the path's end over the saddle.", "rates": [{"celsius": 100, "log10_per_second": {"r²SCAN+rVV10": 8.9, "HSE06-D3(BJ)": 9.3, "rev-vdW-DF2": 9.0, "RPBE": 10.0, "ωB97M-V": 9.4}, "spread_in_decades": 0.5}, {"celsius": 200, "log10_per_second": {"r²SCAN+rVV10": 9.7, "HSE06-D3(BJ)": 10.1, "rev-vdW-DF2": 9.8, "RPBE": 10.6, "ωB97M-V": 10.2}, "spread_in_decades": 0.5}, {"celsius": 300, "log10_per_second": {"r²SCAN+rVV10": 10.3, "HSE06-D3(BJ)": 10.6, "rev-vdW-DF2": 10.4, "RPBE": 11.0, "ωB97M-V": 10.6}, "spread_in_decades": 0.3}, {"celsius": 400, "log10_per_second": {"r²SCAN+rVV10": 10.7, "HSE06-D3(BJ)": 10.9, "rev-vdW-DF2": 10.7, "RPBE": 11.3, "ωB97M-V": 11.0}, "spread_in_decades": 0.3}]}]}, "states": {"about": "All of these are r²SCAN+rVV10's, unless a key names another method. An atom's number is its place in the cell, and a bonded neighbour is any atom within about 1.3 times the sum of the covalent radii, which at a saddle can be a mere contact. Energies count from the surface before the step, with any arriving gas far away. An imaginary wavenumber is from DFT's curvature along a direction that the optimiser's model gave, so its size is a lower limit. A slab's gap and edges are those of the whole thin slab at its k-points, surface states and underside included, so they aren't the material's own. Where a molecule has no bound empty level, its LUMO is a state of its box. The dipole is the whole cell's, and is positive where its positive end is on top.", "in_order": [{"state": "the surface before the step", "is": "a minimum", "lengths_Å": {"O139–Ti133": 1.82}, "bonded_neighbours_Å": {"Ti133": "O109 1.77, O139 1.82, O127 1.97, O128 1.97, O123 2.03", "O139": "Ti133 1.82, Ti115 1.83"}, "bader_charges_e": {"Ti133": 2.29, "O139": -1.04}, "gap_eV": {"r²SCAN+rVV10": 2.89, "HSE06-D3(BJ)": 4.03}, "band_edges_from_the_vacuum_eV": {"r²SCAN+rVV10": {"highest_filled": -7.85, "lowest_empty": -4.96}, "HSE06-D3(BJ)": {"highest_filled": -8.58, "lowest_empty": -4.55}}, "dipole_e_Å": 0.0}, {"state": "the arriving gas", "is": "a molecule of HfCl₄", "lengths_Å": {"Hf145–Cl146": 2.3}, "bonded_neighbours_Å": {"Hf145": "Cl147 2.30, Cl146 2.30, Cl148 2.30, Cl149 2.30", "Cl146": "Hf145 2.30"}, "bader_charges_e": {"Hf145": 2.39, "Cl146": -0.6}, "homo_lumo_gap_eV": {"r²SCAN+rVV10": 5.88, "HSE06-D3(BJ)": 6.82}}, {"state": "the adsorbed complex", "is": "a minimum off the path, the lowest that was found with the gas whole, which may lie at another site", "energy_eV": -2.64, "lengths_Å": {"Hf145–Cl146": 2.57, "Hf145–O142": 2.07, "Hf145–O139": 2.07}, "bonded_neighbours_Å": {"O139": "Ti115 1.92, Ti133 2.01, Hf145 2.07", "O142": "Ti118 1.92, Ti136 2.01, Hf145 2.07", "Hf145": "O142 2.07, O139 2.07, Cl148 2.34, Cl149 2.56, Cl146 2.57, Cl147 2.57", "Cl146": "Ti133 2.48, Hf145 2.57"}, "bader_charges_e": {"O139": -1.23, "O142": -1.23, "Hf145": 2.57, "Cl146": -0.62, "sum over the atoms from the gas": 0.07}, "gap_eV": {"r²SCAN+rVV10": 2.31, "HSE06-D3(BJ)": 3.29}, "dipole_e_Å": -0.59, "other_bonds_since_the_reactants": "Ti136–Cl147, Ti138–Cl149 and O142–Hf145 formed"}, {"state": "the path's start", "is": "a minimum", "energy_eV": -2.04, "lengths_Å": {"Hf145–O139": 2.02, "Cl146–Ti133": 2.61, "Hf145–Cl146": 2.52, "O139–Ti133": 1.99}, "other_bonds_since_the_reactants": "Ti135–Cl149 and Ti138–Cl147 formed"}, {"state": "the saddle", "is": "a saddle", "energy_eV": -1.63, "lengths_Å": {"Hf145–O139": 1.93, "Cl146–Ti133": 2.31, "Hf145–Cl146": 3.36, "O139–Ti133": 2.08}, "angles_deg": {"Cl146–Hf145–O139": 58, "Ti133–O139–Hf145": 140, "Hf145–Cl146–Ti133": 81, "O139–Ti133–Cl146": 81}, "imaginary_wavenumber_per_cm": 76, "bonded_neighbours_Å": {"Ti133": "O123 1.91, O109 1.96, O127 1.96, O128 1.96, O139 2.08, Cl146 2.31", "O139": "Hf145 1.93, Ti115 1.99, Ti133 2.08", "Hf145": "O139 1.93, Cl148 2.31, Cl147 2.35, Cl149 2.35", "Cl146": "Ti133 2.31"}, "bader_charges_e": {"Ti133": 2.33, "O139": -1.26, "Hf145": 2.5, "Cl146": -0.6, "sum over the atoms from the gas": 0.07}, "gap_eV": {"r²SCAN+rVV10": 2.57, "HSE06-D3(BJ)": 3.57}, "dipole_e_Å": -0.25, "other_bonds_since_the_reactants": "Ti135–Cl149 and Ti138–Cl147 formed"}, {"state": "the path's end", "is": "a minimum", "energy_eV": -1.92, "lengths_Å": {"Hf145–O139": 1.94, "Cl146–Ti133": 2.23, "Hf145–Cl146": 4.06, "O139–Ti133": 2.05}, "bonded_neighbours_Å": {"Ti133": "O123 1.94, O127 1.96, O128 1.96, O139 2.05, O109 2.07, Cl146 2.23", "O139": "Hf145 1.94, Ti115 2.03, Ti133 2.05", "Hf145": "O139 1.94, O129 2.24, Cl148 2.32, Cl149 2.39, Cl147 2.39", "Cl146": "Ti133 2.23"}, "bader_charges_e": {"Ti133": 2.32, "O139": -1.25, "Hf145": 2.52, "Cl146": -0.53, "sum over the atoms from the gas": 0.13}, "gap_eV": {"r²SCAN+rVV10": 2.5, "HSE06-D3(BJ)": 3.49}, "dipole_e_Å": -0.42, "other_bonds_since_the_reactants": "O129–Hf145, Ti135–Cl149 and Ti138–Cl147 formed"}]}, "structures": {"about": "Positions in Å of the reacting groups and the atoms that hold them, with the vacuum along +z. The slab is periodic in its plane, so two bonded atoms may be printed a cell apart. The minima and saddles are r²SCAN+rVV10's.", "the path's start": "O109 1.89 2.03 16.49; Ti115 1.89 3.95 17.21; O123 1.89 -0.83 17.43; O127 -0.02 0.60 18.12; O128 3.79 0.60 18.12; O129 1.89 5.71 18.08; Ti133 1.89 1.03 18.02; Ti135 3.79 6.19 18.03; Ti138 -0.02 6.19 18.03; O139 1.88 2.87 18.80; Hf145 1.88 3.31 20.77; Cl146 1.89 0.80 20.62; Cl147 0.04 4.78 20.59; Cl148 1.88 3.03 23.09; Cl149 3.73 4.78 20.59", "the saddle": "O109 1.89 2.08 16.56; Ti115 1.89 3.91 17.20; O123 1.89 -0.81 17.41; O127 -0.04 0.61 18.07; O128 3.81 0.61 18.07; O129 1.89 5.66 18.22; Ti133 1.89 0.95 18.15; Ti135 3.78 6.21 18.04; Ti138 -0.01 6.21 18.04; O139 1.89 2.89 18.90; Hf145 1.89 3.82 20.59; Cl146 1.89 0.46 20.41; Cl147 -0.05 5.16 20.64; Cl148 1.89 2.94 22.72; Cl149 3.82 5.16 20.64", "the path's end": "O109 1.89 2.09 16.56; Ti115 1.89 3.85 17.17; O123 1.89 -0.78 17.40; O127 -0.04 0.63 18.09; O128 3.81 0.63 18.09; O129 1.89 5.59 18.47; Ti133 1.89 0.95 18.28; Ti135 3.80 6.23 18.08; Ti138 -0.03 6.23 18.08; O139 1.89 2.88 18.96; Hf145 1.88 4.29 20.29; Cl146 1.89 0.22 20.40; Cl147 -0.25 5.33 20.59; Cl148 1.88 3.17 22.32; Cl149 4.02 5.33 20.59"}, "notes_on_the_results": {"doubts": ["The path's start lies 0.60 eV above the adsorbed complex. No path up to it was converged, so a higher saddle may lie there. Or a much easier way may start from that complex."]}, "run_times": ["search for the step's paths with the learned potential PET-MAD and D3(BJ) (149 atoms): 1,997 s on 16 vCPUs (Intel Xeon).", "first guesses at the step's saddles with the learned potential PET-MAD and D3(BJ) (149 atoms): 679 s on 16 vCPUs (AMD EPYC).", "searches for saddles and their ends with a learned potential, and not DFT, 3 runs (149 atoms): 9 to 125 s each on one shared H100.", "turning groups about their bonds, with no energies: 3 s on 4 vCPUs (AMD EPYC).", "relaxations with a learned potential, and not DFT, 2 runs (149 atoms): 27 to 32 s each on one shared H100.", "checks of the proposed structures with the learned potential PET-MAD and D3(BJ), 2 runs (149 atoms): 31 to 335 s each on 8 vCPUs (AMD EPYC).", "r²SCAN+rVV10 relaxation in our DFT code, with the learned potential PET-MAD choosing the steps, 6 runs (144 to 149 atoms): 38 to 91 s each on 16 vCPUs (AMD EPYC).", "r²SCAN+rVV10 single point in our DFT code, with a search for lower electronic states, 9 runs (144 to 149 atoms): 80 to 161 s each on 16 vCPUs (AMD EPYC, Intel Xeon).", "r²SCAN+rVV10 relaxation of a molecule in our DFT code, with the learned potential PET-MAD choosing the steps (5 atoms): 17 s on 8 vCPUs (AMD EPYC).", "r²SCAN+rVV10 single point of a molecule in our DFT code, with a search for lower electronic states (5 atoms): 31 s on 8 vCPUs (AMD EPYC).", "r²SCAN+rVV10 search for saddles and their ends in our DFT code, with the learned potential PET-MAD choosing the steps (149 atoms): 1,300 s on 16 vCPUs (Intel Xeon).", "search for the lowest product with the learned potential PET-MAD and D3(BJ) (149 atoms): 457 s on 16 vCPUs (AMD EPYC).", "rev-vdW-DF2 single point in our DFT code, with a search for lower electronic states, 2 runs (144 to 149 atoms): 51 to 79 s each on 16 vCPUs (AMD EPYC).", "RPBE single point in our DFT code, with a search for lower electronic states, 2 runs (144 to 149 atoms): 31 to 43 s each on 16 vCPUs (AMD EPYC).", "HSE06-D3(BJ) single point in our DFT code, with a search for lower electronic states, 2 runs (144 to 149 atoms): 17 to 22 s each on one H200.", "ωB97M-V single point in our DFT code, with a search for lower electronic states, 2 runs (144 to 149 atoms): 31 to 46 s each on one H200.", "rev-vdW-DF2 single point of a molecule in our DFT code, with a search for lower electronic states (5 atoms): 22 s on 8 vCPUs (AMD EPYC).", "RPBE single point of a molecule in our DFT code, with a search for lower electronic states (5 atoms): 8 s on 8 vCPUs (AMD EPYC).", "HSE06-D3(BJ) single point of a molecule in our DFT code, with a search for lower electronic states (5 atoms): 24 s on 8 vCPUs (AMD EPYC).", "ωB97M-V single point of a molecule in our DFT code, with a search for lower electronic states (5 atoms): 49 s on 8 vCPUs (AMD EPYC).", "rev-vdW-DF2 single points on 3 structures in our DFT code, with a search for lower electronic states (149 atoms): 251 s on 16 vCPUs (AMD EPYC).", "RPBE single points on 3 structures in our DFT code, with a search for lower electronic states (149 atoms): 199 s on 16 vCPUs (AMD EPYC).", "HSE06-D3(BJ) single points on 3 structures in our DFT code, with a search for lower electronic states (149 atoms): 52 s on one H200.", "ωB97M-V single points on 3 structures in our DFT code, with a search for lower electronic states (149 atoms): 113 s on one H200.", "r²SCAN+rVV10 force constants by finite differences in our DFT code, 4 runs (144 to 149 atoms): 288 to 1,004 s each on 16 vCPUs (AMD EPYC).", "r²SCAN+rVV10 force constants by finite differences in our DFT code (5 atoms): 82 s on 8 vCPUs (AMD EPYC)."]}